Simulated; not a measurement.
{"formula": "Mg4GeS6", "space_group": "Cc", "property": "spin–orbit splittings at the band edges", "method": {"name": "r²SCAN with spin–orbit coupling", "program": "dft", "known_error": "In our tests on 11 semiconductors with no atom heavier than tellurium, r²SCAN's split-off energies were typically 5% under the measured ones (in Carrier and Wei, arXiv:cond-mat/0403409), while its gaps are usually too narrow, and its spin splittings have had only one test against measurement (Sakano et al., arXiv:1205.3005)."}, "notes": ["The bands, and so the gap, were made self-consistent with spin–orbit coupling, with no atom moved.", "The remaining notes are on the crystal's structure and ground state.", "The gap in r²SCAN is typically 20 to 30% too narrow, by our tests."], "structure": {"cell": {"a": 12.186, "b": 6.945, "c": 12.245, "beta": 110.26}, "sites": [["Mg", "4a", 0, 0.089, 0], ["Mg", "4a", 0.136, 0.3137, 0.3494], ["Mg", "4a", 0.3235, 0.385, 0.691], ["Mg", "4a", 0.3465, 0.1123, 0.0003], ["Ge", "4a", 0.0708, 0.2213, 0.7514], ["S", "4a", 0.123, 0.4786, 0.6768], ["S", "4a", 0.1395, 0.0423, 0.2034], ["S", "4a", 0.145, 0.2721, 0.9405], ["S", "4a", 0.3243, 0.2401, 0.5069], ["S", "4a", 0.3799, 0.2705, 0.1913], ["S", "4a", 0.4528, 0.2811, 0.887]], "relaxed_in": "r²SCAN", "starting_structure": "a calculated one from the Alexandria database"}, "values": {"r²SCAN_gap_without_the_coupling_eV": 2.53, "r²SCAN_gap_with_the_coupling_eV": 2.53, "valence_top_at": "Γ", "conduction_bottom_at": "Γ", "valence_spin_splitting_meV": 0, "valence_spin_splitting_coefficient_α_eV_Å": "under 0.05", "conduction_spin_splitting_meV": 0, "conduction_spin_splitting_coefficient_α_eV_Å": "under 0.05"}, "ground_state": {"method": "r²SCAN", "program": "dft", "energy_above_hull_meV_per_atom": 60, "magnetic_order": "none"}, "notes_on_the_results": {"notes": ["Without the coupling, neither edge is a threefold level that lies clear of the other bands, so no split-off energy is given.", "Spins at the valence edge: the band's two branches lie within 1 meV of each other. Near Γ they have no splitting that is linear in k, or one with a coefficient under 0.05 eV Å. The fit gives about 0.020, which is too small to be resolved here.", "Spins at the conduction edge: the band's two branches lie within 1 meV of each other. Near Γ they have no splitting that is linear in k, or one with a coefficient under 0.05 eV Å."]}, "run_times": {"this_property": ["r²SCAN+SOC single point with band energies (22 atoms, 24 k-points, with a search for the band edges over many further k-points): 2.0 min on 16 vCPUs (AMD EPYC)."]}}